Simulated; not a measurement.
{"formula": "LuScO3", "space_group": "Pnma", "property": "lattice thermal conductivity", "of": {"temperature_K": 300}, "method": {"name": "harmonic phonons by finite displacements in r²SCAN", "program": "Our DFT code for the forces and phonopy 4.13 for the interpolation, with our own scripts for the force constants and sums", "known_error": "In our tests of r²SCAN, 11 of 136 crystals with a measured structure had an imaginary mode, and in 7 crystals whose lowest mode was at 20i to 73i cm⁻¹, VASP's lay within 9 cm⁻¹ of it."}, "notes": ["Wavevectors q are in the reciprocal axes of the conventional cell.", "The remaining notes are on the crystal's structure and ground state.", "The gap in r²SCAN is typically 20 to 30% too narrow, by our tests."], "values": {"conductivity_W_per_m_K": null}, "structure": {"cell": {"a": 5.647, "b": 7.896, "c": 5.338}, "sites": [["Lu", "4c", 0.0639, 0.25, 0.4772], ["Sc", "4a", 0, 0, 0], ["O", "4c", 0.4362, 0.25, 0.6392], ["O", "8d", 0.1922, 0.5729, 0.6887]], "relaxed_in": "r²SCAN", "starting_structure": "a calculated one from the Materials Project"}, "ground_state": {"method": "r²SCAN", "program": "our DFT code", "energy_above_hull_meV_per_atom": 43, "magnetic_order": "none"}, "notes_on_the_results": {"notes": ["No conductivity was calculated, since the Boltzmann equation needs every phonon to be real.", "There are imaginary modes at 1 of the 8 wavevectors that were calculated. The lowest calculated mode is 19i cm⁻¹ at q = (1/2, 0, 1/2). It has 73% of its kinetic energy on Lu and 21% on O, and moves the atoms mostly along b. O moves furthest. So the crystal would probably distort at 0 K, unless zero-point motion prevents it. Heat can make such a structure stable, which harmonic phonons can't show."]}, "run_times": {"this_property": ["Our DFT code, r²SCAN single point, 21 runs (20 atoms, 64 k-points): 26 to 46 s each on 4 vCPUs (AMD EPYC), summing to 12 min.", "Our DFT code, r²SCAN single point, 60 runs (40 atoms, 32 k-points): 21 to 56 s each on 16 vCPUs, summing to 29 min.", "Our DFT code, r²SCAN DFPT permittivity and Born charges with their ground state (20 atoms, 36 k-points, further k-points of its own for the field's response): 14 s on 16 vCPUs (AMD EPYC).", "phonopy, phonon spectrum and thermal properties from given force constants (20 atoms): 6 s on 4 vCPUs (AMD EPYC).", "phonopy, phonon density of states from given force constants (20 atoms): 2 s on 4 vCPUs (AMD EPYC).", "Together these used 8.7 vCPU-hours."]}}